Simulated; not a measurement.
{"formula": "Cu2O", "space_group": "Pn-3m", "property": "a dopant's or impurity's charge states, levels and formation energy", "of": {"defect": "interstitial P"}, "series": ["Guests between the atoms in Cu2O (Pn-3m)", "P between the atoms in different crystals"], "results": {"r²SCAN": {"method": {"name": "r²SCAN supercell at one k-point, searched from several starting structures in PBEsol, corrected for its size, and set against HSE06's band edges", "program": "VASP 6.6.1 for the supercells and the alignment of the band edges, and our DFT code for the host's permittivities, gap in HSE06 and competing phases, with our own scripts for the search, the relaxations and the size correction", "known_error": "As it's run here, against 10 measured levels of interstitials (all in Si or Ge), this method was 0.08 eV off on average, or 7% of the gap (18% at worst), where guessing mid-gap is 27% off. Any that it didn't find in the gap (2) count as at its edge. That passed our mark. The tests of the method as it's run here weren't blind: the calculation, and our rules for which values count, were refined after results on those cases had been seen, though nothing was fitted to them. Formation energies were checked only for 8 interstitial 3d metals in Si, and were 0.43 eV (16%) from measured ones on average, and mostly too low.", "formation_energies": "They are VASP's, and aren't shifted to our DFT code's, since no repeat in that code gave one. Only one of the host's elements is set by our DFT code's formation energy of the host. VASP's PAW files here are lighter, and on 247 binary compounds such files' formation energies differed from our DFT code's by 2% on average, but by up to 0.6 eV an ion in oxides."}, "values": {"stable_charges": null, "transition_levels": null, "formation_energy_with_fermi_level_at_valence_band_top_eV": null, "formation_energy_with_fermi_level_in_mid_gap_eV": null}}, "HSE06": {"method": {"name": "HSE06 supercell at one k-point, with the atoms relaxed from where r²SCAN left them after a search in PBEsol, and also from where the other hybrid did, and corrected for its size", "program": "Our DFT code, after the semilocal runs in VASP 6.6.1, with our own scripts for the search, the relaxations and the size correction", "known_error": "As it's run here, against 9 measured levels of interstitials (all in Si or Ge), this method was 0.13 eV off on average, or 12% of the gap (28% at worst), where guessing mid-gap is 26% off. Any that it didn't find in the gap (2) count as at its edge. That missed our pass mark, since it lacked over a fifth of the levels. It gave no value for 1 more. The tests of the method as it's run here weren't blind: the calculation, and our rules for which values count, were refined after results on those cases had been seen, though nothing was fitted to them."}, "values": {"stable_charges": null, "transition_levels": null}}, "DD-RSH-CAM": {"method": {"name": "DD-RSH-CAM supercell at one k-point, with the atoms relaxed from where r²SCAN left them after a search in PBEsol, and also from where the other hybrid did, and corrected for its size", "program": "Our DFT code, after the semilocal runs in VASP 6.6.1, with our own scripts for the search, the relaxations and the size correction", "known_error": "As it's run here, against 9 measured levels of interstitials (all in Si or Ge), this method was 0.23 eV off on average, or 20% of the gap (54% at worst), and mostly too high, where guessing mid-gap is 26% off. Any that it didn't find in the gap (2) count as at its edge. That missed our pass mark, since it lacked over a fifth of the levels. It gave no value for 1 more. The tests of the method as it's run here weren't blind: the calculation, and our rules for which values count, were refined after results on those cases had been seen, though nothing was fitted to them."}, "values": {"stable_charges": null, "transition_levels": null}}}, "agreement": "No functional gave this defect settled charges or levels, so there are none to compare. At a charge of +2 the two hybrids ended in different structures. Each tried the other's only where its notes say so, and no value of r²SCAN's comes from either.", "explaining_quantities": {"about": "These are for the first supercell, and the charges that came out stable, except those whose energy is only an estimate. Each functional relaxes from the last one's structure, and stops once it's predicted to gain under 8 meV more (16 in r²SCAN, after its first step), so distances may be a few hundredths of an Å off its own minimum, or still the last one's. One k-point can split bonds that should be equal, by as much as 6% for a soft centre in a narrow gap, and so a splitting of that size doesn't show a real distortion. A guest's move off its site may be false too. Orbitals are Kohn–Sham ones at the supercell's one k-point, which misses the band edges, and count from that functional's own valence-band top with no correction for the cell's charge, so they aren't transition levels. The nearest atoms needn't all be bonded.", "host_band_edges_on_r²SCAN's_structure_with_the_mean_potentials_aligned": {"r²SCAN": {"valence_band_top_eV": 0.0, "conduction_band_bottom_eV": 0.79}, "HSE06": {"valence_band_top_eV": -0.82, "conduction_band_bottom_eV": 1.21}}, "r²SCAN": {"moments_and_shares": "within VASP's atomic spheres", "by_charge": {"+1": {"is_settled": false, "nearest_atoms_Å": {"O": [1.65], "Cu": [2.08, 2.09, 2.22]}, "largest_move_of_a_host_atom_Å": 1.48, "the_cell's_moment_μB": 0, "highest_filled_orbital": {"eV": -0.17, "percent_on_the_guest": 1}, "lowest_empty_orbital": {"eV": 0.24, "percent_on_the_guest": 7}}, "0": {"is_settled": false, "nearest_atoms_Å": {"O": [1.63], "Cu": [2.11, 2.12, 2.2]}, "largest_move_of_a_host_atom_Å": 1.63, "the_cell's_moment_μB": 1, "moment_on_the_guest_μB": 0.09, "highest_filled_orbital": {"eV": 0.09, "percent_on_the_guest": 6}, "lowest_empty_orbital": {"eV": 0.4, "percent_on_the_guest": 7}}, "-1": {"is_settled": false, "nearest_atoms_Å": {"Cu": [2.16, 2.27, 2.28, 2.27, 2.3, 2.57, 2.6]}, "largest_move_of_a_host_atom_Å": 1.76, "the_cell's_moment_μB": 0, "highest_filled_orbital": {"eV": 0.08, "percent_on_the_guest": 5}, "lowest_empty_orbital": {"eV": 0.71, "percent_on_the_guest": 8}}}}, "HSE06": {"moments_and_shares": "Hirshfeld's and Voronoi's, in our DFT code", "by_charge": {"+1": {"is_settled": false, "nearest_atoms_Å": {"O": [1.6], "Cu": [2.07, 2.1, 2.32]}, "largest_move_of_a_host_atom_Å": 1.34, "the_cell's_moment_μB": 0, "highest_filled_orbital": {"eV": -0.14, "percent_on_the_guest": 0}, "lowest_empty_orbital": {"eV": 0.99, "percent_on_the_guest": 21}}, "0": {"is_settled": false, "nearest_atoms_Å": {"O": [1.61], "Cu": [2.1, 2.1, 2.2]}, "largest_move_of_a_host_atom_Å": 1.35, "the_cell's_moment_μB": 1, "moment_on_the_guest_μB": 0.21, "highest_filled_orbital": {"eV": 0.17, "percent_on_the_guest": 17}, "lowest_empty_orbital": {"eV": 1.37, "percent_on_the_guest": 18}}, "-1": {"is_settled": false, "nearest_atoms_Å": {"O": [1.62], "Cu": [2.12, 2.13, 2.13]}, "largest_move_of_a_host_atom_Å": 1.44, "the_cell's_moment_μB": 0, "highest_filled_orbital": {"eV": 0.33, "percent_on_the_guest": 12}, "lowest_empty_orbital": {"eV": 2.65, "percent_on_the_guest": 2}}}}, "DD-RSH-CAM": {"moments_and_shares": "Hirshfeld's and Voronoi's, in our DFT code", "by_charge": {"+2": {"is_settled": false, "nearest_atoms_Å": {"Cu": [2.3, 2.32, 2.33, 2.34, 2.34, 2.41], "O": [2.58, 2.63]}, "largest_move_of_a_host_atom_Å": 0.79, "the_cell's_moment_μB": 1, "moment_on_the_guest_μB": 0.1, "highest_filled_orbital": {"eV": 0.89, "percent_on_the_guest": 10}, "lowest_empty_orbital": {"eV": 2.99, "percent_on_the_guest": 7}}, "0": {"is_settled": false, "nearest_atoms_Å": {"O": [1.6], "Cu": [2.14, 2.13, 2.18]}, "largest_move_of_a_host_atom_Å": 1.24, "the_cell's_moment_μB": 1, "moment_on_the_guest_μB": 0.07, "highest_filled_orbital": {"eV": 0.65, "percent_on_the_guest": 10}, "lowest_empty_orbital": {"eV": 2.74, "percent_on_the_guest": 8}}, "-1": {"is_settled": false, "nearest_atoms_Å": {"O": [1.6], "Cu": [2.14, 2.14, 2.15]}, "largest_move_of_a_host_atom_Å": 1.4, "the_cell's_moment_μB": 0, "highest_filled_orbital": {"eV": 0.58, "percent_on_the_guest": 17}, "lowest_empty_orbital": {"eV": 3.05, "percent_on_the_guest": 2}}}}}, "structure": {"host": {"relaxed_in": "r²SCAN", "relaxed_by": "our DFT code", "origin_choice": 2, "cell": {"a": 4.247}, "sites": [["Cu", "4b", 0, 0, 0], ["O", "2a", 0.25, 0.25, 0.25]], "starting_structure": "a measured one from the Crystallography Open Database"}, "defect_in_r²SCAN": {"supercell_vectors_Å": [[0.0, -4.247, -8.493], [-8.493, 0.0, 4.247], [-4.247, 8.493, 0.0]], "the_16_nearest_atoms_from_the_guest_by_charge_Å": {"+1, not settled": [["O", 1.63, -0.04, 0.24], ["Cu", -0.99, 1.54, 0.97], ["Cu", -0.73, -1.03, -1.66], ["Cu", 0.86, -1.77, 1.01], ["Cu", 1.83, 1.1, -1.21], ["Cu", -0.92, -1.05, 2.68], ["Cu", -3.12, -0.89, 0.79], ["Cu", -1.12, -3.14, 0.67], ["Cu", -2.87, 1.26, -1.34], ["O", -2.14, -2.08, 1.76], ["Cu", 1.37, 1.18, 2.98], ["Cu", -0.84, 3.24, -1.28], ["Cu", 1.33, 3.23, 0.92], ["Cu", 1.2, -3.16, -1.3], ["Cu", -0.77, 1.1, -3.38], ["Cu", 1.41, -1.04, -3.28]], "0, not settled": [["O", 1.59, 0.29, -0.13], ["Cu", -1.13, 1.6, 0.78], ["Cu", -0.91, -0.9, -1.68], ["Cu", 0.7, -1.96, 0.72], ["Cu", -0.95, -0.75, 2.26], ["Cu", 1.61, 1.46, -1.56], ["Cu", -1.42, -2.98, 0.3], ["Cu", 1.16, 1.45, 2.75], ["O", -2.27, -1.9, 1.56], ["Cu", -3.27, -0.71, 0.6], ["O", 2.29, -2.02, 1.79], ["O", 0.07, 0.19, 3.53], ["Cu", 0.99, -3.01, -1.62], ["Cu", 1.07, 3.44, 0.6], ["Cu", 3.36, 1.51, 0.61], ["Cu", 3.35, -0.75, -1.5]], "-1, not settled": [["Cu", -0.98, -1.88, 0.39], ["Cu", -2.22, 0.46, 0.14], ["Cu", -0.71, 0.93, 1.95], ["Cu", 1.65, 1.33, 0.84], ["Cu", 0.94, -1.17, 1.75], ["Cu", -0.95, 1.16, -2.08], ["Cu", 1.19, -1.09, -2.04], ["O", 1.15, 0.67, 2.54], ["O", 0.22, 0.11, -3.12], ["O", -2.05, 2.22, -0.98], ["O", 2.38, 2.19, -0.7], ["Cu", -0.91, 3.18, 0.14], ["O", 2.31, -2.19, -0.98], ["O", -2.1, -2.45, -1.08], ["Cu", 1.27, -3.27, 0.19], ["Cu", 3.38, -1.09, 0.08]]}}}, "notes": {"on all the methods": ["Charges from +3 to −3 were calculated, in a supercell of 54 atoms whose images lie 9.5 Å apart. There, at one mean-value k-point, away from Γ, VASP relaxed 28 defect structures with PBEsol, and then, with r²SCAN, the best at each charge that the defect held. A relaxation stops, often at its first step in the second functional, once it is predicted to gain under 4 meV more in the first or 8 meV in the second (16 after its first step), and that gain is counted. One that runs out of steps may have up to 50 meV left. The size correction (after Kumagai and Oba) uses a static permittivity of 9.2.", "Only its likeliest places were calculated, so a lower one may have been missed.", "A guest that takes a host atom's site, and leaves that atom between the others, can count as this defect too, but the search often misses such forms. The values aren't compared with those of the two as separate defects, which may cost less.", "Only the nearest neighbours are listed, so longer bonds may be left out.", "Every value leaves out spin–orbit coupling, which in r²SCAN narrows the host's gap by 0.09 eV (11%).", "The host was relaxed with its symmetry kept. On a coarser k-mesh that both codes took, VASP's gap with the supercell's PAW files differs from our DFT code's in HSE06 by +0.007 eV (+0.4%), and in DD-RSH-CAM by +0.018 eV (+0.8%).", "DD-RSH-CAM's share of exact exchange comes from the electronic permittivity in r²SCAN, and wasn't made self-consistent. Fitted to the screening in the random-phase approximation on r²SCAN's bands, its inverse range is 1.37 Å⁻¹.", "The search can miss a lower structure. In the quickest 59 settled defects of a random sample, twelve further random starting structures at each charge that they held lowered the least energy at some Fermi level by over 0.1 eV in 8, in r²SCAN's first supercell, and by up to 1.3 eV (26% of that gap). This record's search had no such random structures.", "To scale any error here, 0.1 eV is 4.9% of this crystal's gap in HSE06. The tests and other runs of ours that the methods' notes cite mostly used earlier builds of the programs."], "on r²SCAN": ["The band edges are HSE06's, by our DFT code, 2.0 eV apart, with the top placed by VASP. Aligned by the mean electrostatic potential, HSE06's valence-band top lies 0.82 eV below r²SCAN's, and its conduction-band bottom 0.42 eV above r²SCAN's, whose gap is 0.79 eV with the supercell's settings. Unless it is said below, a deep level stays put while those edges move, so its depth changes by that edge's shift.", "The defect's levels aren't settled, since at a charge of −2 and −3 a rearrangement reached the far half of the cell. Started from the same rearrangement, the perfect supercell gains nothing that matters in PBEsol, so the rearrangement is the defect's own, and reaches too far for this cell.", "The study goes on without counting those runs of the defect, so none of the numbers below is settled. That leaves no calculated state at a charge of −2 and −3, though one there may be stable. It may lie far lower, so any formation energy below may be far too high, and any charge beyond those that were calculated is a guess. As the Fermi level rises through the gap, the defect's charge goes from +1 to 0, then −1. (+1/0) lies 0.79 eV above the valence-band top and 1.24 eV below the conduction-band bottom. (0/−1) lies 1.39 eV above the valence-band top and 0.64 eV below the conduction-band bottom.", "At a charge of −1, it has 7 Cu at 2.16 to 2.60 Å, and one O atom has moved 1.8 Å away from it. At a charge of 0, with one unpaired electron and 39% of the atoms' spin on two Cu and one P, it has 1 O at 1.63 Å, and one O atom has moved 1.6 Å away from it. At a charge of +1, it has 1 O at 1.65 Å, and one O atom has moved 1.5 Å away from it.", "Formation energy, not settled: 6.14 eV with the Fermi level in mid-gap (5.35 eV at the valence-band top and 5.50 eV at the conduction-band bottom), under the conditions of growth that favour the defect most, with a chemical potential, counted from the element at 0 K, of −4.59 eV for P, in equilibrium with elemental Cu, solid CuO from the Materials Project and solid Cu₃(PO₄)₂ from the Materials Project. These energies put the crystal 34 meV per atom above its competing phases of other formulas, so it is taken as level with them, which narrows the chemical potentials' range or fixes them.", "At a charge of +1 the defect can capture an electron from the conduction-band bottom, which frees 1.24 eV. Its luminescence isn't settled, since its levels aren't, so these numbers are only for information. The atoms then move, by 6.8 amu^½ Å in mass-weighted distance, and give 0.15 eV to phonons, so the emission peaks at 1.09 eV. Of that relaxation, 0.02 eV is the correction for the cell's size, mostly for the ions' polarisation beyond it. The motion and its forces are only those within the cell. By the forces that set off that motion, the phonons' mean energy is 26 meV, and so the Huang–Rhys factor is 6.0. That makes the band 0.15 eV wide at half its height in the cold, and 0.22 eV at 300 K. The two states' parabolas cross 1.9 eV up, which is the classical barrier to capture without light. Any error in HSE06's gap passes into these energies.", "At a charge of +1, −1 and −3 at least one starting structure didn't settle, or moved atoms too far out for this cell, and is left out.", "These further numbers aren't settled. States at a charge of −2 and −3 aren't counted, since a rearrangement reached the far half of the cell. If they are counted, then by r²SCAN's own states, at +3, +2, +1, 0, −1, −2 and −3, the uncounted state at a charge of −2 misses being stable by 0.01 eV, and the uncounted state at a charge of −3 misses being stable by 1.29 eV. A carrier in a wide orbital is counted from its band edge there, and moves with it from r²SCAN to HSE06. The energy of so spread an electron depends on the cell. At its one k-point, the perfect crystal's lowest empty level lies 0.35 eV above the conduction-band bottom.", "The chemical potentials rest on energies at 0 K in r²SCAN, by our DFT code, of the elements, the host and any competing phases, each relaxed within its symmetry and searched for lower magnetic states in small cells. Those phases were picked from lists of known and predicted crystals by earlier calculations and learned potentials' estimates, so one may have been missed. Unmeasured cells that seem to be only the host with a little of the guest weren't counted."], "on HSE06": ["The defect's levels aren't settled, since at a charge of −2 and −3 a rearrangement reached the far half of the cell. Started from the same rearrangement, the perfect supercell gains nothing that matters in PBEsol, so the rearrangement is the defect's own, and reaches too far for this cell. The study goes on without counting those runs of the defect, so none of the numbers below is settled. That leaves no calculated state at a charge of −2 and −3, though one there may be stable. It may lie far lower, so any formation energy below may be far too high, and any charge beyond those that were calculated is a guess.", "Our DFT code then relaxed the perfect cell and eight of the defect's structures in HSE06, on the same lattice. The perfect cell's atoms moved by up to 0.01 Å, which gained 0.01 eV, and the defect's structures were given the same moves beforehand. The valence-band top is the perfect cell's highest level, moved by HSE06's step from its k-point to the true top, and the gap of 2.0 eV is HSE06's by our DFT code.", "At each structure's end our DFT code searched for a lower electronic state, with the net spin free. The atoms were held in that search, so it can miss a state that is lower only once they have moved. For the states that count it found none more than 0.03 eV lower.", "At a charge of −1 the defect was also relaxed from the structure and spin that it has in DD-RSH-CAM, which gave the state that counts, whose gain on relaxing is from there.", "As the Fermi level rises through the gap, the defect's charge goes from +1 to 0, then −1. (+1/0) lies 0.43 eV above the valence-band top and 1.61 eV below the conduction-band bottom. (0/−1) lies 0.92 eV above the valence-band top and 1.11 eV below the conduction-band bottom.", "Counting from the valence-band top, the study from r²SCAN's energies, in the same gap, has (+1/0) at 0.79 eV; (0/−1) at 1.39 eV.", "At a charge of −1, it has 1 O at 1.62 Å, and one O atom has moved 1.4 Å away from it. At a charge of 0, with one unpaired electron and 43% of the atoms' spin on one Cu and one P, it has 1 O at 1.61 Å, and one O atom has moved 1.3 Å away from it. At a charge of +1, it has 1 O at 1.60 Å, and one O atom has moved 1.3 Å away from it.", "The defect's own relaxation in HSE06 gained 0.39 eV at +3, 0.15 eV at +2, 0.16 eV at +1, 0.19 eV at 0 and 0.04 eV at −1.", "At a charge of 0 the defect can capture an electron from the conduction-band bottom, which frees 1.11 eV. Its luminescence isn't settled, since its levels aren't, so these numbers are only for information. The atoms then move, by 10.2 amu^½ Å in mass-weighted distance, and give 0.45 eV to phonons, so the emission peaks at 0.67 eV. By the forces that set off that motion, the phonons' mean energy is 30 meV, and so the Huang–Rhys factor is 15. That makes the band 0.27 eV wide at half its height in the cold, and 0.38 eV at 300 K. The two states' parabolas cross 0.25 eV up, which is the classical barrier to capture without light. Any error in HSE06's gap passes into these energies.", "At a charge of +1, −1 and −3 at least one starting structure didn't settle, or moved atoms too far out for this cell, and is left out.", "These further numbers aren't settled. States at a charge of −2 and −3 aren't counted, since a rearrangement reached the far half of the cell before the hybrid's own relaxation. If they are counted, then by HSE06's own states, at +3, +2, +1, 0, −1, −2 and −3, the uncounted state at a charge of −2 misses being stable by 0.91 eV, and the uncounted state at a charge of −3 misses being stable by 1.10 eV."], "on DD-RSH-CAM": ["The defect's levels aren't settled, since at a charge of −2 and −3 a rearrangement reached the far half of the cell. Started from the same rearrangement, the perfect supercell gains nothing that matters in PBEsol, so the rearrangement is the defect's own, and reaches too far for this cell. The study goes on without counting those runs of the defect, so none of the numbers below is settled. That leaves no calculated state at a charge of −2 and −3, though one there may be stable. It may lie far lower, so any formation energy below may be far too high, and any charge beyond those that were calculated is a guess.", "Our DFT code then relaxed the perfect cell and ten of the defect's structures in DD-RSH-CAM, on the same lattice. The perfect cell's atoms moved by up to 0.01 Å, which gained 0.01 eV, and the defect's structures were given the same moves beforehand. The valence-band top is the perfect cell's highest level, moved by DD-RSH-CAM's step from its k-point to the true top, and the gap of 2.3 eV is DD-RSH-CAM's by our DFT code. DD-RSH-CAM's share of exact exchange falls from 100% at short range to 12% at long range, which is the inverse of the crystal's electronic permittivity, and is half way between at 0.3 Å. In our tests DD-RSH-CAM gives Cu₂O its measured gap, but makes those of CuCl, CuBr and CuI 0.5 to 0.8 eV too wide.", "At each structure's end our DFT code searched for a lower electronic state, with the net spin held, since that search didn't finish in the perfect cell. The atoms were held in that search, so it can miss a state that is lower only once they have moved. For the states that count it found none more than 0.03 eV lower.", "At a charge of +1 the defect was also relaxed from the structure and spin that it has in HSE06, which gave no clearly lower state that it holds tightly. At a charge of 0 the defect was also relaxed from the structure and spin that it has in HSE06, which gave no clearly lower state that it holds tightly. At a charge of −1 the defect was also relaxed from the structure and spin that it has in HSE06, which gave no clearly lower state that it holds tightly.", "As the Fermi level rises through the gap, the defect's charge goes from +2 to 0, then −1. (+2/0) lies 1.12 eV above the valence-band top and 1.22 eV below the conduction-band bottom. It takes more than one electron at once (negative U), and there the charge +1 lies 1.00 eV higher. (0/−1) lies 1.84 eV above the valence-band top and 0.50 eV below the conduction-band bottom.", "Counting from the valence-band top, the study from r²SCAN's energies, in HSE06's gap of 2.0 eV, has (+1/0) at 0.79 eV; (0/−1) at 1.39 eV. That puts (+1/0) 1.24 eV and (0/−1) 0.64 eV below HSE06's conduction-band bottom.", "At a charge of −1, it has 1 O at 1.60 Å, and one O atom has moved 1.4 Å away from it. At a charge of 0, with one unpaired electron, it has 1 O at 1.60 Å, and one O atom has moved 1.2 Å away from it. At a charge of +2, with one unpaired electron and 50% of the atoms' spin on eight Cu, it has 6 Cu at 2.30 to 2.41 Å and 2 O at 2.58 to 2.63 Å, and 4 O atoms have moved 0.7 to 0.8 Å off their sites.", "The defect's own relaxation in DD-RSH-CAM gained 0.91 eV at +3, 0.34 eV at +2, 0.38 eV at +1, 0.42 eV at 0 and 2.23 eV at −1.", "At a charge of −1 the defect can capture a hole from the valence-band top, which frees 1.84 eV. Its luminescence isn't settled, since its levels aren't, so these numbers are only for information. The atoms then move, by 7.2 amu^½ Å in mass-weighted distance, and give 0.18 eV to phonons, so the emission peaks at 1.66 eV. By the forces that set off that motion, the phonons' mean energy is 42 meV, and so the Huang–Rhys factor is 4.2. That makes the band 0.20 eV wide at half its height in the cold, and 0.25 eV at 300 K. The two states' parabolas cross 3.9 eV up, which is the classical barrier to capture without light. Any error in DD-RSH-CAM's gap passes into these energies.", "At a charge of +1, −1 and −3 at least one starting structure didn't settle, or moved atoms too far out for this cell, and is left out. ", "These further numbers aren't settled. States at a charge of −2 and −3 aren't counted, since a rearrangement reached the far half of the cell before the hybrid's own relaxation. If they are counted, then by DD-RSH-CAM's own states, at +3, +2, +1, 0, −1, −2 and −3, the uncounted state at a charge of −2 misses being stable by 1.28 eV, and the uncounted state at a charge of −3 misses being stable by 1.46 eV."]}, "run_times": ["HSE06 single point, with a search for lower states, in our DFT code, 2 runs (54 to 55 atoms): 194 to 329 s each on 8 vCPUs (AMD EPYC, Intel Xeon).", "HSE06 relaxation, with a search for lower states, in our DFT code, 10 runs (54 to 55 atoms): 165 to 5,897 s each on 8 vCPUs (AMD EPYC, Intel Xeon).", "HSE06 band edges of the host in our DFT code (6 atoms): 7 s on 16 vCPUs (AMD EPYC).", "DD-RSH-CAM single point, with a search for lower states, in our DFT code, 2 runs (54 to 55 atoms): 2,139 to 2,745 s each on 8 vCPUs (AMD EPYC).", "DD-RSH-CAM relaxation, with a search for lower states, in our DFT code, 12 runs (54 to 55 atoms): 234 to 4,035 s each on 8 vCPUs (AMD EPYC, Intel Xeon).", "DD-RSH-CAM band edges of the host in our DFT code (6 atoms): 8 s on 16 vCPUs (AMD EPYC)."]}